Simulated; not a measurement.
{"formula": "ScCo4Zn", "space_group": "F-43m", "property": "electric field gradients and quadrupole couplings", "method": {"name": "r²SCAN", "program": "dft", "known_error": "In our tests on 74 crystals, none a known magnet or with a U, 83 quadrupole couplings lay typically 10% from the measured ones, but small ones can be far off, and in four salts with nearly degenerate d orbitals Fe's Mössbauer splittings were mostly 1.6 to 3 times too large."}, "notes": ["The gradients are for atoms at rest. Vzz is the tensor's principal value of largest size. A coupling is the size of eQVzz/h, for the isotope's tabulated quadrupole moment Q (Stone, IAEA, INDC(NDS)-0833, 2021).", "The gradients are those of the magnetic state, whose order, uneven filling of the orbitals or slight distortion can give a site a gradient or an asymmetry that the structure's symmetry forbids. Where it makes a site's atoms differ, the largest is given. An NQR line leaves out the hyperfine field of that order, which would split it.", "The remaining notes are on the crystal's structure and ground state.", "r²SCAN puts the magnetic metals Cr, Fe and Co too low in energy beside many of their compounds, so one that has been made can seem unstable, most of all where that element is among its competing phases.", "r²SCAN can give a metal moments that are too large, or that the real one lacks, and can choose the wrong order."], "values": {"sites": {"Sc": {"Vzz_1e21_V_per_m2": 0.0}, "Co": {"Vzz_1e21_V_per_m2": -3.9, "asymmetry": 0.0, "Vzz_axis": "along ⟨111⟩", "isotope": "59Co", "quadrupole_coupling_size_MHz": 39.6, "highest_NQR_line_MHz": 8.5}, "Zn": {"Vzz_1e21_V_per_m2": 0.0}}}, "structure": {"cell": {"a": 6.762}, "sites": [["Sc", "4a", 0, 0, 0], ["Co", "16e", 0.625, 0.625, 0.625], ["Zn", "4c", 0.25, 0.25, 0.25]], "relaxed_in": "r²SCAN", "starting_structure": "a calculated one from the Open Quantum Materials Database"}, "ground_state": {"method": "r²SCAN", "program": "dft", "energy_above_hull_meV_per_atom": 12, "magnetic_order": "ferromagnetic"}, "notes_on_the_results": {"notes": ["Among the atoms of Co, Vzz lies along 4 different directions.", "By Löwdin's projections, Co's d orbitals hold 7.81 electrons, and dxy + dx²−y² − (dxz + dyz)/2 − dz² is +0.13, with z along the axis of Vzz. These counts move charge from anions to cations, so they compare only between sites with like neighbours, and to about 0.03 electron. A positive imbalance makes Vzz more positive, but uneven p orbitals, which aren't counted, often outweigh it."]}, "run_times": {"this_property": ["r²SCAN single point with electric field gradients, 2 runs (6 atoms, spin-polarised): 40 s (13×13×13 k-mesh) and 88 s (17×17×17 k-mesh) on 4 vCPUs (AMD EPYC).", "r²SCAN single point (6 atoms, 11×11×11 k-mesh, spin-polarised): 45 s on 4 vCPUs (AMD EPYC).", "Together these used 12 vCPU-minutes."]}}